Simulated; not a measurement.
{"formula": "Rb3TaTe4", "space_group": "I-43m", "property": "electric field gradients and quadrupole couplings", "method": {"name": "r²SCAN+rVV10", "program": "dft", "known_error": "In our tests on 74 crystals, 83 quadrupole couplings of various elements lay typically 10% from the measured ones, and within 25% four times in five, though small ones can be far off."}, "notes": ["The gradients are for atoms at rest. Vzz is the tensor's principal value of largest size. A coupling is the size of eQVzz/h, for the isotope's tabulated quadrupole moment Q (Stone, IAEA, INDC(NDS)-0833, 2021).", "Spin–orbit coupling is left out, which can move the gradients at and beside Ta and Te. In our tests it moved some heavy elements' by next to nothing, and Bi's in Bi₂Se₃ by over half.", "The remaining notes are on the crystal's structure and ground state.", "The gap in r²SCAN+rVV10 is typically 20 to 30% too narrow, by our tests.", "With spin–orbit coupling a gap in r²SCAN+rVV10 is usually too narrow, so it needn't be nearer the real one than the gap without."], "caution": "The crystal's structure or ground state is in some doubt; see the notes after the results.", "structure": {"cell": {"a": 8.732}, "sites": [["Rb", "6b", 0, 0.5, 0.5], ["Ta", "2a", 0, 0, 0], ["Te", "8c", 0.1736, 0.1736, 0.1736]], "relaxed_in": "r²SCAN+rVV10", "starting_structure": "a calculated one, made by putting other elements into a structure from the Materials Project or the Crystallography Open Database and relaxing it with the learned potential PET-OMat"}, "values": {"sites": {"Rb": {"Vzz_1e21_V_per_m2": -5.32, "asymmetry": 0.0, "Vzz_axis": "along ⟨100⟩", "isotope": "87Rb", "quadrupole_coupling_size_MHz": 17.2, "highest_NQR_line_MHz": 8.58}, "Ta": {"Vzz_1e21_V_per_m2": 0.0}, "Te": {"Vzz_1e21_V_per_m2": 3.67, "asymmetry": 0.0}}}, "ground_state": {"method": "r²SCAN+rVV10", "program": "dft", "energy_above_hull_meV_per_atom": 42, "magnetic_order": "none"}, "notes_on_the_results": {"notes": ["Among the atoms of Rb, Vzz lies along 3 different directions.", "The remaining notes are on the crystal's structure and ground state.", "The crystal lies 42 meV per atom above another structure of this formula, one built by analogy with a form of Rb₃TaO₄, in space group Pnma."]}, "run_times": {"this_property": ["r²SCAN+rVV10 single point with electric field gradients (8 atoms, 5×5×5 k-mesh): 18 s on 4 vCPUs (Intel Xeon)."]}}